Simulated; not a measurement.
{"material": "amorphous Si₈₁H₁₉ at 2.246 g/cm³", "family": "covalent amorphous films", "design": {"base": "Si", "second": "H", "second_percent": 19, "third": null, "third_percent": 0, "fourth": null, "fourth_percent": 0, "packing": 100}, "nominal_atomic_percent": {"H": 19.0, "Si": 81.0}, "method": "One cell of this glass, which learned potentials quenched from the melt and DFT then relaxed. One cell's values scatter about the glass's. Springs hindered gas molecules from forming while it was hot, and where there is Si they also hinder any O from bonding to C or H. The density is an input. So fast a quench leaves far more dangling bonds than a real film has, and the composition may really crystallise or unmix. VASP then calculated the cells in r²SCAN+rVV10 at one k-point, without spin. A learned potential proposes how the ions follow a strain or a field, and directions in which it slides are pinned. That can leave one cell's modulus a fifth too high. The moduli are Voigt's averages, an upper bound. Neighbours are counted within 0.4 Å of the sum of their covalent radii but not across four-membered rings, and their means are over the atoms other than hydrogen. The mean bond length averages each kind of bond's median, and leaves out bonds to hydrogen. The formation energy is from the elements' crystals and molecules, with no correction. The electrons' responses are plain r²SCAN's. The spectrum is of independent electrons on a finer mesh, with the empty bands raised by HSE06's shift. The index is at 633 nm, from ε∞ in a finite field, with that spectrum's dispersion.", "check_against_measurements": {"summary": "Against measurements on deposited films, at their measured densities, this method's mean error, and its root-mean-square error in a change, were: Young's modulus 15% high and 31% (9 cases, and 4 with no value); index 31% high and 76% (10 cases, and 7 with no value); dielectric constant κ 4% low and 23% (13 cases, and 1 with no value). Over amorphous materials of all sorts, they were 1% high and 2% for 50 bond lengths, and 1% high and 13% for 53 coordination numbers. The index did no better than predicting no change. No formation energy or thermal conductivity was compared.", "properties": {"Young's modulus": {"bar": "missed, with an error in a change of 31%, against a bar of 22% and 143% for predicting no change", "least_change_taken_as_resolved": "37%"}, "dielectric constant κ": {"bar": "missed, with an error in a change of 23%, against a bar of 15% and 40% for predicting no change", "least_change_taken_as_resolved": "27%"}, "mean bond length": {"bar": "missed, with an error in a change of 2.7% among films, against a bar of 2% and 22% for predicting no change", "least_change_taken_as_resolved": "4%"}, "mean coordination number": {"bar": "missed, with an error in a change of 13% (15% among films), against a bar of 10% and 69% for predicting no change", "least_change_taken_as_resolved": "17%"}}, "failed": {"refractive index": "an error in a change of 76%, against a bar of 3.5% and 18% for predicting no change"}}, "atoms_in_the_cell": {"H": 22, "Si": 94}, "density_g_per_cm3": 2.246, "youngs_modulus_gpa": 96.769, "mean_coordination": 3.957, "mean_bond_length_angstrom": 2.328, "formation_energy_ev_per_atom": 0.215, "pressure_gpa": 3.332, "bulk_modulus_gpa": 69.438, "shear_modulus_gpa": 38.166, "hse06_gap_between_levels_at_gamma_ev": 0.187, "failures": ["It gave no response to a field. Its gap in r²SCAN is under 0.25 eV, which is too narrow for a finite field."], "structure_from_the_learned_potential": {"cubic_cell_side_angstrom": 12.532, "positions_angstrom": {"H": [[11.167, 12.206, 10.57], [2.159, 7.712, 4.525], [12.224, 7.271, 8.029], [1.701, 11.639, 9.619], [10.712, 9.418, 3.335], [1.475, 12.165, 7.936], [11.805, 9.76, 9.976], [1.001, 8.464, 6.466], [11.311, 0.804, 8.809], [2.629, 10.239, 6.641], [9.164, 11.855, 4.584], [11.84, 7.459, 1.827], [8.345, 10.175, 3.456], [9.463, 2.204, 9.724], [11.981, 7.924, 4.451], [3.67, 12.527, 8.552], [12.451, 0.988, 10.576], [2.169, 9.085, 8.931], [9.116, 12.397, 8.36], [12.518, 10.331, 5.712], [7.208, 10.65, 8.312], [11.051, 10.646, 7.672]], "Si": [[9.015, 1.552, 2.327], [5.432, 6.34, 0.327], [10.068, 1.9, 6.329], [1.3, 9.447, 2.777], [4.757, 11.234, 10.663], [8.014, 11.572, 5.498], [0.462, 2.328, 10.896], [8.695, 9.147, 0.797], [3.176, 3.001, 8.456], [6.193, 12.263, 4.166], [12.475, 3.7, 9.126], [10.858, 7.462, 7.449], [8.984, 5.181, 2.08], [4.271, 5.286, 5.691], [5.092, 6.45, 3.876], [5.629, 3.044, 2.629], [2.467, 11.167, 3.748], [9.634, 4.134, 6.494], [9.5, 3.115, 10.914], [10.721, 10.205, 0.366], [5.001, 8.547, 7.54], [11.479, 4.894, 5.326], [2.316, 6.3, 10.496], [7.169, 6.226, 4.849], [7.417, 3.974, 11.24], [8.139, 11.73, 10.955], [7.322, 10.911, 0.427], [7.662, 5.701, 0.235], [8.684, 7.476, 11.779], [4.64, 5.062, 2.095], [5.533, 8.64, 3.203], [7.463, 6.558, 8.523], [7.737, 4.06, 5.256], [5.082, 9.071, 9.816], [1.64, 9.515, 12.003], [1.846, 7.362, 5.951], [11.965, 12.32, 3.382], [4.105, 10.397, 6.499], [6.182, 4.906, 9.493], [1.022, 0.54, 6.856], [10.243, 12.174, 11.729], [3.537, 6.709, 7.39], [0.971, 5.238, 6.345], [5.939, 2.273, 11.678], [11.97, 6.351, 0.83], [8.424, 0.525, 7.215], [7.933, 8.846, 2.947], [12.212, 2.529, 0.538], [7.864, 3.416, 3.052], [4.411, 5.409, 10.945], [2.896, 1.815, 6.457], [4.402, 0.083, 7.242], [1.762, 3.062, 3.16], [1.84, 11.817, 0.165], [9.019, 6.968, 3.701], [8.244, 10.121, 9.254], [4.641, 10.516, 4.268], [3.853, 3.321, 11.896], [11.638, 10.219, 2.488], [10.623, 1.545, 4.021], [1.647, 6.073, 0.272], [2.667, 4.203, 1.283], [10.894, 7.126, 5.091], [11.981, 9.058, 11.283], [9.565, 5.677, 8.249], [0.737, 0.731, 1.677], [2.491, 3.844, 5.245], [10.091, 1.71, 0.207], [6.305, 0.422, 10.311], [8.553, 9.373, 6.004], [5.466, 3.167, 8.182], [1.88, 4.978, 8.539], [4.642, 8.417, 1.083], [5.666, 3.43, 5.938], [11.833, 1.776, 7.814], [2.674, 1.996, 10.463], [11.18, 4.374, 1.624], [5.062, 10.547, 0.337], [2.82, 0.887, 3.108], [11.976, 3.446, 3.577], [6.979, 7.76, 6.609], [2.343, 8.122, 1.174], [4.869, 1.731, 4.45], [10.004, 9.592, 7.799], [2.806, 8.566, 10.183], [10.759, 4.934, 10.063], [2.654, 12.238, 10.584], [5.712, 1.302, 1.149], [10.937, 6.928, 11.361], [6.345, 1.046, 8.109], [7.28, 8.211, 10.104], [7.333, 12.502, 2.117], [0.666, 11.543, 5.176], [3.876, 12.38, 1.234]]}}, "structure_relaxed_by_dft": {"cubic_cell_side_angstrom": 12.532, "positions_angstrom": {"H": [[11.077, 12.233, 10.488], [2.198, 7.567, 4.484], [12.28, 7.223, 8.106], [1.397, 11.637, 9.871], [10.999, 9.583, 3.29], [1.463, 12.049, 8.116], [11.725, 9.823, 9.902], [1.027, 8.403, 6.414], [11.135, 0.745, 8.912], [2.694, 10.141, 6.675], [9.326, 11.838, 4.52], [11.831, 7.584, 1.846], [8.375, 10.015, 3.513], [9.566, 2.167, 9.809], [11.819, 8.175, 4.626], [3.658, 12.415, 8.543], [12.345, 0.947, 10.762], [2.152, 8.979, 8.577], [9.115, 12.41, 8.359], [12.291, 10.271, 5.664], [7.228, 10.681, 8.233], [11.113, 10.698, 7.875]], "Si": [[9.044, 1.538, 2.401], [5.408, 6.282, 0.266], [10.055, 1.954, 6.381], [1.43, 10.124, 2.038], [4.659, 11.183, 10.607], [8.203, 11.459, 5.448], [0.431, 2.279, 10.986], [8.72, 9.128, 0.744], [3.109, 2.869, 8.558], [6.323, 12.156, 4.159], [12.407, 3.613, 9.196], [10.868, 7.468, 7.66], [8.95, 5.124, 2.008], [4.209, 5.212, 5.644], [5.082, 6.407, 3.87], [5.689, 3.038, 2.58], [2.394, 11.037, 3.965], [9.63, 4.194, 6.576], [9.503, 3.091, 10.992], [10.71, 10.26, 0.283], [5.146, 8.534, 7.351], [11.381, 5.164, 5.407], [2.293, 6.228, 10.387], [7.192, 6.206, 4.783], [7.396, 3.94, 11.169], [8.062, 11.804, 10.916], [7.37, 10.899, 0.371], [7.634, 5.666, 0.17], [8.649, 7.46, 11.721], [4.643, 5.042, 2.074], [5.516, 8.58, 3.144], [7.433, 6.563, 8.469], [7.729, 4.063, 5.324], [5.063, 9.071, 9.642], [1.756, 9.444, 11.584], [1.897, 7.298, 5.929], [12.064, 12.517, 3.495], [4.149, 10.399, 6.458], [6.155, 4.881, 9.414], [0.941, 0.409, 7.049], [10.179, 12.222, 11.669], [3.646, 6.718, 7.363], [0.963, 5.192, 6.358], [5.882, 2.271, 11.629], [11.953, 6.489, 0.831], [8.433, 0.476, 7.169], [7.909, 8.762, 2.86], [12.208, 2.593, 0.617], [7.886, 3.41, 3.106], [4.376, 5.344, 10.889], [2.757, 1.736, 6.57], [4.355, 0.07, 7.222], [1.583, 3.273, 3.125], [1.894, 12.014, 0.611], [9.031, 6.892, 3.592], [8.188, 10.155, 9.268], [4.663, 10.474, 4.211], [3.767, 3.283, 11.904], [11.678, 10.521, 2.355], [10.665, 1.715, 4.092], [1.616, 6.158, 0.198], [2.623, 4.305, 1.264], [10.655, 7.471, 5.226], [11.996, 9.116, 11.189], [9.54, 5.676, 8.371], [0.973, 1.187, 2.101], [2.426, 3.702, 5.263], [10.108, 1.703, 0.295], [6.18, 0.42, 10.248], [8.913, 9.285, 6.055], [5.406, 3.085, 8.191], [1.78, 4.807, 8.552], [4.668, 8.379, 1.0], [5.625, 3.407, 5.955], [11.747, 1.679, 7.933], [2.619, 1.815, 10.568], [11.162, 4.485, 1.566], [5.135, 10.483, 0.244], [3.235, 0.549, 3.313], [11.851, 3.75, 3.632], [7.155, 7.776, 6.507], [2.367, 8.256, 0.948], [5.071, 1.697, 4.393], [10.078, 9.634, 8.033], [2.81, 8.407, 9.792], [10.751, 4.917, 10.172], [2.455, 11.968, 10.865], [5.826, 1.308, 1.105], [10.929, 6.987, 11.34], [6.336, 0.983, 8.038], [7.229, 8.214, 10.058], [7.408, 12.46, 2.095], [0.556, 11.48, 5.305], [4.106, 12.286, 1.289]]}}, "run_times": ["melt and quenches on learned NEPs in LAMMPS, and an anneal on PET-MAD-S 1.6, 6 runs (115 to 116 atoms): 5,440 to 5,522 s each on 4 vCPUs (AMD EPYC).", "r²SCAN+rVV10 relaxation in VASP, 6 runs (115 to 116 atoms): 159 to 945 s each on 16 vCPUs (AMD EPYC, Intel Xeon).", "r²SCAN response to a field in VASP, 2 runs (115 to 116 atoms): 897 to 1,106 s each on 16 vCPUs (AMD EPYC).", "r²SCAN+rVV10 force constants in VASP, 2 runs (115 to 116 atoms): 339 to 343 s each on 16 vCPUs (AMD EPYC).", "r²SCAN+rVV10 elastic constants in VASP, 6 runs (115 to 116 atoms): 503 to 673 s each on 16 vCPUs (AMD EPYC, Intel Xeon).", "HSE06 levels in VASP, 4 runs (115 to 116 atoms): 74 to 367 s each on 16 vCPUs (AMD EPYC).", "r²SCAN optical spectrum in VASP, 4 runs (115 to 116 atoms): 205 to 349 s each on 16 vCPUs (AMD EPYC).", "r²SCAN response to a field in VASP, with no result, 2 runs: 36 to 47 s each on 16 vCPUs (AMD EPYC)."]}